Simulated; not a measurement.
{"formula": "Ba2TiS4", "space_group": "P2_1/m", "property": "point defect", "of": {"defect": "F on S's site", "site": ["S", "4f", -0.0097, 0.0059, 0.7241]}, "method": {"name": "HSE06 supercell at one k-point, with the atoms held where r²SCAN+rVV10 left them after a search in PBEsol, and corrected for its size", "program": "VASP 6.6.1, with our DFT code for the band gap and the permittivities, and pydefect 0.10.1 for the correction"}, "notes": ["Only the nearest neighbours are listed, so longer bonds may be left out.", "The remaining notes are on the crystal's structure and ground state.", "The gap in r²SCAN+rVV10 is typically 20 to 30% too narrow, by our tests."], "caution": "Some of these results are doubtful; see the notes after them.", "values": {"host_band_gap_eV": 3.3, "stable_charges": [1, 0], "further_charges_may_be_stable": true, "transition_levels": [{"charges": "+1/0", "above_valence_band_eV": 2.3, "below_conduction_band_eV": 1.0}]}, "structure": {"cell": {"a": 6.809, "b": 6.763, "c": 8.972, "beta": 109.54}, "sites": [["Ba", "2e", 0.2054, 0.25, 0.0388], ["Ba", "2e", 0.299, 0.25, 0.5794], ["Ti", "2e", 0.791, 0.25, 0.2116], ["S", "2e", 0.5777, 0.25, 0.3582], ["S", "2e", 0.63, 0.25, 0.9462], ["S", "4f", -0.0097, 0.0059, 0.7241]], "relaxed_in": "r²SCAN+rVV10", "starting_structure": "a calculated one from the Alexandria database"}, "ground_state": {"method": "r²SCAN+rVV10", "program": "our DFT code", "energy_above_hull_meV_per_atom": 0, "magnetic_order": "none"}, "notes_on_the_results": {"notes": ["Charges from +1 to −1 were calculated, in a supercell of 56 atoms whose images lie 11.5 Å apart. There, at one mean-value k-point, away from Γ, VASP relaxed eleven defect structures with PBEsol, and then, with r²SCAN+rVV10, the best at each charge that the defect held. A relaxation stops, often at its first step in the second functional, once it is predicted to gain under 4 meV more in the first or 8 meV in the second, and that gain is counted. One that runs out of steps may have up to 50 meV left. The size correction (after Kumagai and Oba) uses a static permittivity of 9.8 to 15.8 by axis. Of three sites it is on the one that is lowest at a charge of +1, by 0.08 and 0.10 eV in PBEsol. Its other charges were started only there, and on another site its levels may differ.", "VASP then ran HSE06 on three of the defect's structures and on the perfect cell, with the atoms held. Those are the states that were stable in r²SCAN or might become so, and the hybrid hasn't tested any other charge. The valence-band top is the perfect cell's highest level, moved by r²SCAN's step from its k-point to the true top, and the gap of 3.3 eV is HSE06's by our DFT code.", "As the Fermi level rises through the gap, the defect's charge goes from +1 to 0. (+1/0) lies 2.30 eV above the valence-band top and 1.00 eV below the conduction-band bottom. No negative state was found to be stable in the gap (but no starting structure put a second electron into the first one's distortion).", "Counting from the valence-band top, the study from r²SCAN+rVV10's energies, in the same gap, has (+1/0) at 2.25 eV. That study's energy at a charge of 0 isn't plain r²SCAN's, whose self-interaction tends to spread a carrier. The trapped electron's energy is taken from its orbital, as calculated in the same structure without that carrier.", "At a charge of +1, it has 1 Ti at 1.87 Å and 1 Ba at 2.85 Å, where S had 1 Ti at 2.23 Å and 1 Ba at 3.17 Å, and lies 0.7 Å off the site. At a charge of 0, with one unpaired electron and 93% of the atoms' spin on one Ti, it has 1 Ti at 1.93 Å and 2 Ba at 2.73 Å, where S had 1 Ti at 2.23 Å and 1 Ba at 3.17 Å, and lies 0.9 Å off the site.", "With self-interaction taken out, the study in r²SCAN traps an electron 1.05 eV from the conduction-band bottom, at a charge of 0. Methods can differ by half an eV or more on such a carrier, even on one structure.", "At a charge of −1 the extra electrons spread widely from each of the search's usual starting structures that settled in PBEsol, whose conduction band lies too low. So three distorted starting structures were relaxed again at a k-point where that band lies 0.10 eV higher. None gave a settled structure with those electrons localised in the gap. A DX centre isn't ruled out.", "HSE06 often makes so wide a gap too narrow, by a few tenths of an eV or, in the widest, by over 2 eV, so levels may lie further from one edge or both than is given, and one just inside the true gap may be missed.", "Another form of this crystal is 3 meV per atom lower, so this one may be unstable to a distortion that this supercell can't hold."], "on_the_method": {"known_error": "Twenty donors' levels were 0.13 eV from measured ones on average, but the eight deeper than 0.1 eV were 0.3 off and the worst 1.2."}}, "run_times": {"this_property": ["Our DFT code, r²SCAN single point, 2 runs (14 atoms): 12 s (24 k-points) and 25 s (96 k-points) on 4 vCPUs (AMD EPYC).", "Our DFT code, r²SCAN single point with band energies, 3 runs (14 atoms, 24 k-points): from 9 s (bands at 50 k-points) to 17 s (bands at 86 k-points) on 16 vCPUs (AMD EPYC), summing to 36 s.", "Our DFT code, r²SCAN single point with band energies (14 atoms, 24 k-points, bands at 10 k-points): 15 s on 4 vCPUs (AMD EPYC).", "Our DFT code, HSE06 single point with band energies (14 atoms, 24 k-points, bands at 3 k-points): 2.7 min on 16 vCPUs (AMD EPYC).", "Our DFT code, r²SCAN single point with band energies (14 atoms, 72 k-points, bands at 4 k-points): 21 s on 4 vCPUs (Intel Xeon).", "Our DFT code, r²SCAN DFPT Γ-point phonons, permittivity and Born charges with their ground state (14 atoms, 40 k-points, further k-points of its own for the field's response): 42 s on 16 vCPUs (AMD EPYC).", "pydefect, finite-size charge corrections, 16 runs: 2 to 4 s each on 4 vCPUs, summing to 39 s.", "Its runs, timed or not, include those on the perfect crystal, and the semilocal search for the defect's structures."]}}